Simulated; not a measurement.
{"formula": "La6PtSe3S2", "space_group": "C2/m", "property": "optical response and colour of a metal", "method": {"name": "r²SCAN+rVV10", "program": "dft", "known_error": "In our tests on 21 metals, its reflectance near 633 nm missed the measured one by 4 percentage points in the median, but by 19 to 28 in copper, TiN and AuAl₂, and in an earlier test by 38 in VN."}, "notes": ["The spectrum is that of independent particles, without local fields or spin–orbit coupling. The free electrons' damping isn't calculated, but taken as 0.1 eV. The transitions between bands are smeared by 0.1 eV, and their lifetimes, which would smooth peaks and dips, are left out.", "A reflectance is a flat surface's at normal incidence, and the colour is that of its mirror reflection in daylight. They and ε are means over polarisations. The film is free-standing and has that mean ε, and the sunlight is AM1.5G. The sphere is far smaller than the wavelength, and a value for a range is a mean over photon energy. The dip is the lowest clear local minimum from 390 to 750 nm, and its place is only rough.", "r²SCAN+rVV10 misplaces the f levels of La, so the transitions from or to them are unreliable.", "The lowest plasmon is taken as the first energy at which ε₁ rises through zero with an ε₂ under 2, or under 5 if that zero is sharp. The strongest peak of energy loss can lie far higher. Over 8 eV ε₁ often grazes zero, so the plasmon can be many eV wide, and another zero could have counted. Its energy hasn't been tested against measurement."], "values": {"unscreened_plasma_energy_of_free_electrons_eV": 2.38, "least_unscreened_plasma_energy_over_polarisations_eV": 1.55, "polarisation_of_plasmon_and_onset": "in the direction in which the crystal conducts best", "lowest_plasmon_eV": 11.6, "interband_onset_eV": null, "reflectance_percent": {"450 nm": 17, "550 nm": 14, "633 nm": 37, "650 nm": 40}, "permittivity_at_633_nm": {"ε1": -1.2, "ε2": 3.5}, "dip_in_reflectance": {"wavelength_nm": 530, "reflectance_percent": 13}, "interband_ε2": {"0.5 eV": 55, "0.75 eV": 29, "1 eV": 22, "1.25 eV": 13, "1.5 eV": 7.4, "2 eV": 3.2, "3 eV": 3.1, "5 eV": 6.9}, "plasmonic_quality_−ε1/ε2_at_633_nm": 0.36, "colour_CIELAB": {"L*": 51, "a*": 25, "b*": 4, "C*": 25}, "sunlight_absorbed_by_an_opaque_piece_percent": 53, "daylight_through_a_10_nm_film_percent": 75, "width_of_hyperbolic_range_eV": 0.0, "absorption_of_a_small_sphere_in_water_um2_per_um3": {"400 to 700 nm": 22, "700 to 1350 nm": 15}, "mean_interband_ε2_from_800_to_2500_nm": 23}, "structure": {"cell": {"a": 18.765, "b": 4.194, "c": 8.546, "beta": 103.82}, "sites": [["La", "4i", 0.1683, 0, 0.0927], ["La", "4i", 0.1694, 0, 0.5748], ["La", "4i", 0.4966, 0, 0.7631], ["Pt", "2a", 0, 0, 0], ["Se", "2c", 0, 0, 0.5], ["Se", "4i", 0.3343, 0, 0.1688], ["S", "4i", 0.3318, 0, 0.6657]], "relaxed_in": "r²SCAN+rVV10", "starting_structure": "a calculated one from the Alexandria database"}, "ground_state": {"method": "r²SCAN+rVV10", "program": "dft", "energy_above_hull_meV_per_atom": 19, "magnetic_order": "none"}, "notes_on_the_results": {"notes": ["The free electrons' plasma energy is 2.38 eV (2.9 along b, 2.5 at 4° from c and 1.6 nearly perpendicular to the bc plane). The plasmon is given for light polarised in the direction in which the crystal conducts best. That polarisation's ε₁ first rises through zero at 2.04 eV, but with an ε₂ of 3.2 that is too damped to count as a plasmon. With such a loss a zero counts only if its width is under a fifth of its energy, and this one's width is 0.93 eV. The lowest zero that is sharp, or has little loss, is the plasmon at 11.60 eV.", "Up to 8 eV, the mean ε₂ of the transitions between bands has a local peak of 8.1 at 6.6 eV. For light polarised in the direction in which the crystal conducts best, the ε₂ of the transitions between bands is already over 1 at 0.3 eV, the lowest energy that is looked at, so no onset is given. A clear window, in which it stays under 1 just above the plasmon, is looked for only where the plasmon lies under 5 eV.", "At 633 nm, by axis, ε is −1.9 + 3.0i nearly perpendicular to the ab plane, −1.3 + 3.8i at 5° from a and −0.52 + 3.5i along b. Depending on the polarisation, the reflectance runs from 30 to 42%, a contrast of 12 points.", "Between 0.5 and 5 eV, a small sphere of it in water absorbs with its most prominent peak at 1.87 eV, where its cross-section for each volume is 46 μm² per μm³ and ε is −2.8 + 3.5i for the polarisation that absorbs most. The sphere's plasmon needs ε₁ near −3.5 and a small ε₂.", "From 0.41 eV to 0.99 eV, ε₁ is negative for one polarisation and positive for another, and that is the widest of several such stretches. But to count as hyperbolic it has to be larger in size than ε₂ in both, and no such range is 0.05 eV wide. Within that stretch it comes nearest at 0.84 eV, where ε is −28 + 22i at 7° from c and 6.5 + 31i nearly perpendicular to the bc plane."]}, "run_times": {"this_property": ["r²SCAN+rVV10 single point with independent-particle optics (12 atoms, 192 k-points, 96-point k-mesh for the optics, 240 bands, k·p interpolation between the k-points): 1.7 min on 16 vCPUs (AMD EPYC)."]}}